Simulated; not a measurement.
{"formula": "MnGa2I2Br6", "space_group": "C2/m", "property": "magnetic ground state among collinear orders", "method": {"name": "r²SCAN+U+rVV10 (U = 1.7 eV on Mn)", "program": "dft", "known_error": "On oxides and halides with a U in our tests, it told rightly whether a magnet has a net moment or is an antiferromagnet in 158 of 184, missed measured ordered moments by 0.3 μB on average, and gave an order to 10 of 11 that really have none. Its competing phases and elements may have used any of our builds. Put on one zero, their energies agreed within 0.13 meV per atom in nine of ten, but about one magnetic run in fifty ended in another state."}, "notes": ["The moments are spins alone, and a site's is that within a sphere whose radius is about 0.4 of its atom's shortest bond.", "The values with spin–orbit coupling rest on a further run, with no atom moved and the spins started along c. All the others leave it out.", "In our tests on five chlorides and bromides, the gap in r²SCAN with a U was up to 1.5 eV too narrow.", "With spin–orbit coupling a gap in r²SCAN+U+rVV10 is usually too narrow, so it needn't be nearer the real one than the gap without."], "caution": "Some of these results are doubtful; see the notes after them.", "structure": {"cell": {"a": 13.739, "b": 8.178, "c": 6.585, "beta": 90.9}, "sites": [["Mn", "2a", 0, 0, 0], ["Ga", "4i", 0.1732, 0, 0.6222], ["I", "4i", 0.1833, 0, 0.2381], ["Br", "4i", 0.3305, 0, 0.746], ["Br", "8j", 0.0801, 0.2223, 0.7526]], "relaxed_in": "r²SCAN+U+rVV10 (U = 1.7 eV on Mn)", "starting_structure": "a calculated one from the Open Quantum Materials Database"}, "values": {"magnetic_order": "antiferromagnetic", "kind_of_order_is_decided_in_this_method": true, "net_moment_μB_per_formula_unit": 0.0, "site_moments_μB": {"Mn": [4.55, -4.55]}, "with_spin_orbit": {"sizes_of_spin_moments_μB": {"Mn": 4.55}}, "without_it_on_the_same_k_points": {"sizes_of_spin_moments_μB": {"Mn": 4.55}}, "list_of_orders": [{"order": "the ground state's order (spins opposed in all of the Mn–Mn pairs at 6.59 Å and all at 7.99 Å)", "energy_meV_per_magnetic_atom": -0.9}, {"order": "spins opposed in all of the Mn–Mn pairs at 6.59 Å and half at 7.99 Å", "energy_meV_per_magnetic_atom": -0.6}, {"order": "spins opposed in none of the Mn–Mn pairs at 6.59 Å and all at 7.99 Å", "energy_meV_per_magnetic_atom": -0.6}, {"order": "spins opposed in none of the Mn–Mn pairs at 6.59 Å and half at 7.99 Å", "energy_meV_per_magnetic_atom": -0.3}, {"order": "parallel spins", "energy_meV_per_magnetic_atom": 0}]}, "ground_state": {"method": "r²SCAN+U+rVV10", "program": "dft", "energy_above_hull_meV_per_atom": 15}, "notes_on_the_results": {"notes": ["By their coarse meshes of k-points, the list's energies can be several meV off.", "The lowest orders that were compared lie within 1 meV per magnetic atom of each other, so in this method the crystal would order only below about 10 K, if at all, unless other pairs of spins couple more strongly.", "The crystal's relaxation moved far from the starting structure.", "Spins are opposed in all of the Mn–Mn pairs at 6.59 Å and in all at 7.99 Å. With its spins parallel, the net moment is 5.00 μB per formula unit, which counts the spin outside the spheres too.", "This is the lowest state found from ten collinear starts. The list's distances and energies, per Mn, are from rougher runs with fewer k-points, on the structure relaxed from parallel spins. With the full k-points, and relaxed only where that promised a gain, this state lies 0.9 meV per Mn below parallel spins. Relaxing this order promised next to no gain, so its structure is the one to which the parallel start relaxed. The list leaves out further states, from −0.3 up."]}}